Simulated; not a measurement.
{"formula": "CaLa2CoO6", "space_group": "P-1", "property": "band gap and magnetic moments under pressure", "method": {"name": "r²SCAN+U (U = 2.3 eV on Co), from cells of slightly less and more volume with the shape and atoms relaxed, at 0 K", "program": "dft", "known_error": "In our tests of r²SCAN on nine mostly stiff crystals without moments, the gap's dE/d ln V was on average 1.0 eV from the measured one and its dE/dP 7 meV per GPa, though a soft crystal's error per GPa can be many times that, and those tests say nothing of a magnet's slopes."}, "notes": ["The remaining notes are on the crystal's structure and ground state.", "The crystal's structure is within 0.1 Å of space group R-3.", "In our tests on oxides, the gap in r²SCAN with a U missed measured ones by 0.5 eV on average, and was about as often too wide as too narrow.", "r²SCAN+U can choose the wrong magnetic order, or give one to a crystal that really has none.", "With a U, an order of the d orbitals can distort a crystal far more than it really does."], "caution": "The crystal's structure or ground state is in some doubt; see the notes after the results.", "structure": {"cell": {"a": 5.551, "b": 5.563, "c": 5.579, "alpha": 62.19, "beta": 62.28, "gamma": 62.32}, "sites": [["Ca", "1a", 0, 0, 0], ["La", "2i", 0.2567, 0.2565, 0.259], ["Co", "1h", 0.5, 0.5, 0.5], ["O", "2i", 0.1897, 0.7166, 0.3548], ["O", "2i", 0.2851, 0.6431, 0.8128], ["O", "2i", 0.3557, 0.1887, 0.7104]], "relaxed_in": "r²SCAN+U (U = 2.3 eV on Co)", "starting_structure": "a calculated one from the Materials Project"}, "values": {"gap_slope_with_pressure_meV_per_GPa": -10.0, "gap_slope_with_log_volume_eV": 1.4, "least_direct_gap_slope_with_log_volume_eV": 1.48, "log_moment_slope_with_log_volume": 1.48, "hydrostatic_bulk_modulus_GPa": 140}, "ground_state": {"method": "r²SCAN+U", "program": "dft", "energy_above_hull_meV_per_atom": 43, "band_gap_eV": 1.97, "magnetic_order": "ferromagnetic", "kind_of_order_is_decided_in_this_method": false}, "notes_on_the_results": {"notes": ["With 2% less and more volume (steps of 0.02 in ln V), and the shape and atoms relaxed, in the same magnetic order, the pressure changes by +2.96 and −2.63 GPa, which is a bulk modulus of 140 GPa. Each 1% of volume changes a by 0.34%, b by 0.32% and c by 0.34%, and the angles too.", "The r²SCAN+U gap changes by −28 meV when squeezed and by +28 meV when stretched, so dE/d ln V is 1.40 eV and dE/dP is −10.0 meV per GPa.", "The least direct gap changes by −29 meV when squeezed and by +30 meV when stretched, so its dE/d ln V is 1.48 eV and its dE/dP is −10.6 meV per GPa.", "The integral of the spin density's size, which is 0.14 μB per atom, changes by −2.77% when squeezed and by +3.14% when stretched, so d ln m/d ln V is 1.48. The net moment doesn't change.", "The remaining notes are on the crystal's structure and ground state.", "The crystal's relaxation began in space group R-3 with 10 atoms in the primitive cell, and didn't keep that symmetry.", "The magnetic order is undecided, since the lowest states are too close to rank with confidence.", "The gap depends on the order: in r²SCAN+U and on the same k-points, another state, with opposed spins and no net moment, has a gap that is 0.06 eV wider."]}, "run_times": {"this_property": ["r²SCAN+U relaxation in a fixed cell, 11 runs (10 atoms, 7×7×7 k-mesh, spin-polarised): from 15 s (1 step) to 1.8 min (4 steps) on 16 vCPUs, summing to 10 min.", "r²SCAN+U single point with band energies, 3 runs (10 atoms, 7×7×7 k-mesh, spin-polarised): from 36 s (bands at 128 k-points) to 49 s (bands at 127 k-points) on 16 vCPUs (Intel Xeon), summing to 2.1 min.", "Together these used 3.2 vCPU-hours."]}}